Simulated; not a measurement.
{"formula": "LaRuZnGa2", "space_group": "P4/mmm", "property": "optical response and colour of a metal", "method": {"name": "r²SCAN", "program": "dft", "known_error": "In our tests on 21 metals, its reflectance near 633 nm missed the measured one by 4 percentage points in the median, but by 19 to 28 in copper, TiN and AuAl₂, and in an earlier test by 38 in VN."}, "notes": ["The spectrum is that of independent particles, without local fields or spin–orbit coupling. The free electrons' damping isn't calculated, but taken as 0.1 eV. The transitions between bands are smeared by 0.1 eV, and their lifetimes, which would smooth peaks and dips, are left out.", "A reflectance is a flat surface's at normal incidence, and the colour is that of its mirror reflection in daylight. They and ε are means over polarisations. The film is free-standing and has that mean ε, and the sunlight is AM1.5G. The sphere is far smaller than the wavelength, and a value for a range is a mean over photon energy. The dip is the lowest clear local minimum from 390 to 750 nm, and its place is only rough.", "r²SCAN misplaces the f levels of La, so the transitions from or to them are unreliable.", "The lowest plasmon is taken as the first energy at which ε₁ rises through zero with an ε₂ under 2, or under 5 if that zero is sharp. The strongest peak of energy loss can lie far higher. Over 8 eV ε₁ often grazes zero, so the plasmon can be many eV wide, and another zero could have counted. Its energy hasn't been tested against measurement."], "values": {"unscreened_plasma_energy_of_free_electrons_eV": 3.42, "least_unscreened_plasma_energy_over_polarisations_eV": 3.24, "polarisation_of_plasmon_and_onset": "none, as they are those of the mean ε", "lowest_plasmon_eV": 13.0, "interband_onset_eV": null, "reflectance_percent": {"450 nm": 42, "550 nm": 43, "633 nm": 41, "650 nm": 41}, "permittivity_at_633_nm": {"ε1": 8.7, "ε2": 13}, "dip_in_reflectance": {"wavelength_nm": 630, "reflectance_percent": 41}, "interband_ε2": {"0.5 eV": 6.5, "0.75 eV": 11, "1 eV": 14, "1.25 eV": 14, "1.5 eV": 13, "2 eV": 13, "3 eV": 13, "5 eV": 8.4}, "colour_CIELAB": {"L*": 72, "a*": -3, "b*": 0, "C*": 3}, "sunlight_absorbed_by_an_opaque_piece_percent": 56, "daylight_through_a_10_nm_film_percent": 29, "width_of_hyperbolic_range_eV": 0.0, "absorption_of_a_small_sphere_in_water_um2_per_um3": {"400 to 700 nm": 13, "700 to 1350 nm": 6.0}, "mean_interband_ε2_from_800_to_2500_nm": 13}, "structure": {"cell": {"a": 4.708, "c": 4.784}, "sites": [["La", "1a", 0, 0, 0], ["Ru", "1d", 0.5, 0.5, 0.5], ["Zn", "1c", 0.5, 0.5, 0], ["Ga", "2e", 0, 0.5, 0.5]], "relaxed_in": "r²SCAN", "starting_structure": "a calculated one from the Alexandria database"}, "ground_state": {"method": "r²SCAN", "program": "dft", "energy_above_hull_meV_per_atom": 86, "magnetic_order": "none"}, "notes_on_the_results": {"notes": ["The free electrons' plasma energy is 3.42 eV (3.5 across c and 3.2 along c). The mean ε₁ first rises through zero at 0.70 eV, but with an ε₂ of 14 that is too damped to count as a plasmon. The lowest zero that is sharp, or has little loss, is the plasmon at 13.00 eV.", "Up to 8 eV, the mean ε₂ of the transitions between bands has local peaks of 15 at 1.1 eV and 16 at 2.4 eV. It is already over 1 at 0.3 eV, the lowest energy that is looked at, so no onset is given. A clear window, in which it stays under 1 just above the plasmon, is looked for only where the plasmon lies under 5 eV.", "The absorption of a small sphere of it in water has no strong, clear peak between 0.5 and 5 eV, but rises to 60 μm² per μm³ by 5 eV. The sphere's plasmon needs ε₁ near −3.5 and a small ε₂.", "From 4.38 eV to 4.81 eV, ε₁ is negative for one polarisation and positive for another, and that is the widest of several such stretches. But to count as hyperbolic it has to be larger in size than ε₂ in both, and no such range is 0.05 eV wide. Within that stretch it comes nearest at 4.60 eV, where ε is −2.7 + 10i across c and 3.9 + 9.4i along c."]}, "run_times": {"this_property": ["r²SCAN single point with independent-particle optics (5 atoms, 588 k-points, 294-point k-mesh for the optics, 81 bands, k·p interpolation between the k-points): 29 s on 4 vCPUs (AMD EPYC)."]}}